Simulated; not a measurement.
{"material": "amorphous In₇₂Ga₂₈ oxide", "family": "amorphous oxide semiconductors", "design": {"base": "In", "second": "Ga", "second_percent": 28, "third": null, "third_percent": 0, "fourth": null, "fourth_percent": 0}, "nominal_atomic_percent": {"Ga": 11.2, "In": 28.8, "O": 60.0}, "method": "One cell of this glass, which learned potentials quenched from the melt and DFT then relaxed. One cell's values scatter about the glass's. Springs kept the hot anions from pairing. So fast a quench leaves more disorder than a real glass has, and the composition may really crystallise or unmix. VASP then calculated the cells in r²SCAN+rVV10 at one k-point, without spin. A cell counts as relaxed if no force is over 0.15 eV/Å. A learned potential proposes how the ions follow a strain or a field, and directions in which it slides are pinned. That can leave one cell's modulus a fifth too high. The moduli are Voigt's averages, an upper bound. Neighbours are counted within 1.32 times the cation's usual distance to its three nearest anions, and their means are over the cations. The mean bond length averages each kind of bond's median. The formation energy is from the elements' crystals and molecules, whose runs had their own cutoff and k-meshes, with no correction. The electrons' responses are plain r²SCAN's. The spectrum is of independent electrons on a finer mesh, with the empty bands raised by HSE06's shift. Tauc's line is fitted where α is 30,000 to 200,000 per cm, and no gap is given where it ends well below the cells' lowest transitions. The index is at 633 nm, from ε∞ in a finite field, with that spectrum's dispersion.", "check_against_measurements": {"summary": "Against measurements on dense films and bulk glasses of oxides and oxynitrides, this method's mean error, and its root-mean-square error in a change, were: density 1% low and 5% (45 cases); Young's modulus 18% low and 21% (29 cases); index 1% high and 3% (34 cases); dielectric constant κ 3% low and 37% (76 cases); Tauc gap 13% low and 23% (31 cases, and 1 with no value). Over amorphous materials of all sorts, they were 1% high and 2% for 50 bond lengths, and 1% high and 13% for 53 coordination numbers. No formation energy or thermal conductivity was compared.", "properties": {"density": {"bar": "met", "least_change_taken_as_resolved": "12%"}, "Young's modulus": {"bar": "missed, with an error in a change of 21% (23% among films), against a bar of 11% and 64% for predicting no change", "least_change_taken_as_resolved": "26%"}, "refractive index": {"bar": "missed, with an error in a change of 4.1% among films, against a bar of 3.5% and 19% for predicting no change", "least_change_taken_as_resolved": "7%"}, "dielectric constant κ": {"bar": "missed, with an error in a change of 37% (45% among films), against a bar of 15% and 90% for predicting no change", "least_change_taken_as_resolved": "57%"}, "mean bond length": {"bar": "missed, with an error in a change of 2.7% among films, against a bar of 2% and 22% for predicting no change", "least_change_taken_as_resolved": "4%"}, "mean coordination number": {"bar": "missed, with an error in a change of 13% (15% among films), against a bar of 10% and 69% for predicting no change", "least_change_taken_as_resolved": "17%"}}}, "atoms_in_the_cell": {"Ga": 11, "In": 29, "O": 60}, "density_g_per_cm3": 6.394, "youngs_modulus_gpa": 99.329, "mean_coordination": 5.3, "mean_bond_length_angstrom": 2.088, "formation_energy_ev_per_atom": -1.834, "bulk_modulus_gpa": 102.256, "shear_modulus_gpa": 37.116, "failures": [], "structure_from_the_learned_potential": {"cubic_cell_side_angstrom": 10.964, "positions_angstrom": {"Ga": [[4.495, 2.201, 1.491], [4.002, 1.561, 7.47], [6.097, 10.964, 3.416], [5.726, 4.5, 7.425], [8.87, 10.561, 8.644], [7.54, 5.202, 4.868], [1.768, 8.717, 0.472], [9.09, 4.708, 1.296], [2.503, 6.606, 5.133], [3.224, 6.259, 1.903], [9.521, 3.348, 3.816]], "In": [[8.707, 5.084, 8.998], [1.236, 0.724, 8.523], [4.396, 2.439, 4.639], [1.259, 1.295, 4.925], [3.114, 3.595, 10.232], [1.173, 3.841, 7.552], [1.384, 0.844, 1.095], [9.571, 7.966, 0.46], [0.272, 8.093, 8.496], [8.023, 8.037, 3.561], [9.8, 0.206, 3.037], [6.613, 10.663, 6.45], [9.69, 2.023, 10.79], [5.161, 7.874, 4.942], [6.213, 4.93, 2.174], [6.625, 2.12, 9.577], [10.053, 9.667, 6.012], [1.367, 4.143, 2.897], [4.996, 9.716, 8.927], [3.217, 6.579, 8.159], [0.529, 5.657, 10.721], [5.805, 6.283, 10.221], [9.227, 2.356, 6.777], [2.901, 9.714, 6.352], [4.38, 9.609, 1.48], [7.618, 7.623, 7.19], [1.119, 8.953, 3.535], [10.568, 5.973, 5.729], [7.604, 10.398, 0.684]], "O": [[7.653, 1.533, 0.26], [7.88, 8.367, 1.546], [5.614, 0.86, 8.183], [4.497, 7.759, 9.432], [8.825, 6.5, 4.759], [1.841, 4.948, 9.237], [2.007, 8.108, 7.411], [10.03, 6.785, 9.625], [4.09, 6.498, 6.156], [4.621, 5.04, 8.862], [1.002, 10.247, 5.573], [3.111, 8.499, 4.589], [5.978, 0.956, 4.933], [6.761, 5.725, 6.5], [4.694, 0.587, 2.321], [5.677, 10.059, 10.894], [0.437, 1.956, 6.928], [2.911, 5.596, 3.569], [10.249, 0.509, 1.102], [5.611, 9.17, 3.2], [10.095, 1.654, 4.478], [10.955, 4.322, 4.486], [0.819, 7.226, 4.582], [9.01, 9.696, 10.293], [1.177, 0.085, 3.07], [6.335, 6.317, 3.796], [2.414, 2.72, 3.995], [9.79, 4.109, 10.505], [3.281, 0.942, 5.842], [3.099, 10.791, 8.264], [2.719, 2.516, 8.412], [8.243, 3.491, 5.289], [7.161, 3.705, 8.377], [7.743, 0.062, 2.682], [4.784, 5.924, 1.038], [0.738, 1.753, 10.195], [1.547, 7.54, 10.113], [2.958, 8.072, 1.787], [7.379, 5.148, 0.419], [10.018, 4.434, 7.425], [8.85, 1.485, 8.804], [2.7, 2.478, 1.102], [8.691, 0.205, 6.557], [7.395, 6.688, 8.998], [10.37, 3.33, 2.039], [7.295, 9.564, 8.174], [4.944, 9.341, 6.745], [2.053, 5.07, 1.062], [10.712, 10.143, 8.193], [2.652, 10.31, 0.326], [4.796, 3.154, 6.569], [1.606, 5.556, 6.534], [10.198, 6.17, 1.38], [9.77, 7.786, 6.951], [8.136, 4.375, 2.92], [5.163, 3.266, 2.848], [4.998, 2.795, 10.774], [0.277, 8.807, 1.505], [7.156, 8.707, 5.412], [9.783, 9.299, 3.974]]}}, "structure_relaxed_by_dft": {"cubic_cell_side_angstrom": 10.951, "positions_angstrom": {"Ga": [[4.489, 2.199, 1.49], [3.997, 1.558, 7.466], [6.096, 10.949, 3.418], [5.708, 4.515, 7.41], [8.865, 10.553, 8.634], [7.526, 5.189, 4.851], [1.757, 8.714, 0.456], [9.081, 4.693, 1.298], [2.51, 6.586, 5.134], [3.216, 6.26, 1.914], [9.5, 3.324, 3.814]], "In": [[8.687, 5.081, 8.982], [1.241, 0.72, 8.525], [4.384, 2.436, 4.63], [1.252, 1.295, 4.92], [3.123, 3.606, 10.213], [1.163, 3.831, 7.542], [1.389, 0.86, 1.087], [9.549, 7.947, 0.455], [0.265, 8.08, 8.477], [8.01, 8.035, 3.551], [9.806, 0.19, 3.017], [6.604, 10.661, 6.45], [9.679, 2.031, 10.787], [5.164, 7.85, 4.95], [6.2, 4.924, 2.163], [6.629, 2.125, 9.57], [10.035, 9.664, 5.992], [1.365, 4.133, 2.891], [4.978, 9.712, 8.926], [3.197, 6.574, 8.169], [0.523, 5.644, 10.705], [5.794, 6.296, 10.214], [9.209, 2.36, 6.784], [2.901, 9.7, 6.34], [4.374, 9.59, 1.485], [7.608, 7.629, 7.192], [1.139, 8.934, 3.518], [10.556, 5.972, 5.706], [7.595, 10.388, 0.684]], "O": [[7.64, 1.542, 0.283], [7.856, 8.351, 1.535], [5.615, 0.86, 8.179], [4.481, 7.759, 9.43], [8.823, 6.48, 4.714], [1.834, 4.944, 9.222], [1.997, 8.097, 7.388], [10.009, 6.774, 9.606], [4.103, 6.47, 6.177], [4.611, 5.036, 8.868], [1.004, 10.225, 5.556], [3.12, 8.475, 4.585], [5.968, 0.965, 4.935], [6.764, 5.737, 6.488], [4.683, 0.578, 2.323], [5.671, 10.036, 10.886], [0.431, 1.943, 6.924], [2.928, 5.567, 3.579], [10.244, 0.501, 1.082], [5.606, 9.148, 3.205], [10.077, 1.629, 4.477], [10.94, 4.302, 4.481], [0.824, 7.201, 4.546], [9.007, 9.682, 10.284], [1.193, 0.086, 3.058], [6.314, 6.307, 3.786], [2.408, 2.72, 3.993], [9.779, 4.109, 10.485], [3.279, 0.933, 5.83], [3.101, 10.772, 8.257], [2.717, 2.521, 8.406], [8.225, 3.477, 5.294], [7.153, 3.703, 8.352], [7.747, 0.055, 2.685], [4.772, 5.927, 1.034], [0.743, 1.78, 10.177], [1.554, 7.52, 10.085], [2.929, 8.077, 1.802], [7.374, 5.147, 0.411], [10.003, 4.426, 7.415], [8.836, 1.496, 8.808], [2.695, 2.496, 1.1], [8.682, 0.217, 6.559], [7.378, 6.688, 8.99], [10.355, 3.304, 2.027], [7.283, 9.559, 8.177], [4.944, 9.317, 6.742], [2.038, 5.076, 1.07], [10.707, 10.129, 8.186], [2.656, 10.309, 0.31], [4.787, 3.156, 6.554], [1.599, 5.544, 6.525], [10.187, 6.163, 1.391], [9.754, 7.777, 6.928], [8.111, 4.35, 2.917], [5.166, 3.259, 2.852], [5.0, 2.795, 10.757], [0.262, 8.798, 1.497], [7.167, 8.714, 5.408], [9.778, 9.273, 3.959]]}}, "run_times": ["melt and quench on the learned potential PET-MAD-S 1.6 (with VASP's single points, to correct its pressure), 5 runs (100 atoms): 2,400 to 7,070 s each on 16 vCPUs (AMD EPYC, Intel Xeon).", "r²SCAN+rVV10 relaxation in VASP, 6 runs (100 atoms): 1,610 to 5,363 s each on 16 vCPUs (AMD EPYC, Intel Xeon).", "r²SCAN response to a field in VASP, 4 runs (100 atoms): 1,782 to 3,442 s each on 16 vCPUs (AMD EPYC).", "r²SCAN+rVV10 force constants in VASP, 4 runs (100 atoms): 1,487 to 1,892 s each on 16 vCPUs (AMD EPYC, Intel Xeon).", "r²SCAN+rVV10 elastic constants in VASP, 6 runs (100 atoms): 2,195 to 3,561 s each on 16 vCPUs (AMD EPYC).", "HSE06 levels in VASP, 4 runs (100 atoms): 341 to 427 s each on 16 vCPUs (AMD EPYC, Intel Xeon).", "r²SCAN optical spectrum in VASP, 4 runs (100 atoms): 1,127 to 2,288 s each on 16 vCPUs (AMD EPYC, Intel Xeon).", "melt and quench on the learned potential PET-MAD-S 1.6 (100 atoms): 9,880 s on 4 vCPUs (Intel Xeon)."]}